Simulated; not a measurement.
{"series": "CH3C(O)2CHC(C)O*, on the clean faces of conductors", "what_changes": "the face", "about": "These values are gathered from the members' own records, and the series may have further members that aren't given here. A pair of members is compared in the methods that have both. The methods disagree on it if two put it in opposite orders, each by more than any stated margin, and it's otherwise too close to tell if one is within that margin. Signs are counted likewise. A percentage is null where the mean size is within the margin. Agreement between methods doesn't show that they're right.", "quantities": [{"quantity": "the energy of 5 CH4(g) + 3 H2O(g) → CH3C(O)2CHC(C)O* + 11 H2(g), in eV", "methods_and_checks": ["Plane-wave PAW DFT. rev-vdW-DF2 made the structures and vibrations, from starts that learned potentials proposed, and r²SCAN+rVV10, optB88-vdW and RPBE are single points on those structures. optB88-vdW is close kin to rev-vdW-DF2, so their agreement shows little, and RPBE has no dispersion, so it binds large fragments too weakly. A star marks what is adsorbed. Each fragment is alone in its cell on a clean face, where a film that grows is crowded and rough. Energies are electronic, with no zero-point energy unless they say so. Against 9 binding energies of H, O and small molecules on Ru, Rh and Ir, derived from measurements, the mean absolute error was 0.33 eV (29% of the mean size) in rev-vdW-DF2, 0.49 (43%) in r²SCAN+rVV10, 0.33 (29%) in optB88-vdW and 0.29 (25%) in RPBE. In rev-vdW-DF2, all of them were too strong. RPBE's error is mostly that of NH₃ and two alkanes, which it binds too weakly or not at all. In rev-vdW-DF2, 7 differences between them of over 0.2 eV (0.61 on average) were 25% off, and 100% had the right sign. So rev-vdW-DF2 missed our pass mark (0.2 eV and 25%, with differences under 50% off and 85% right in sign). Trends between faces are barely tested. No measured case had a halogen, a precursor or a large ligand, or was on Mo or a compound."], "members": [{"member": "Mo(110)", "rev-vdW-DF2": 2.75, "r²SCAN+rVV10": 3.24, "optB88-vdW": 2.64, "RPBE": 5.63}, {"member": "Rh(100)", "rev-vdW-DF2": 5.8, "r²SCAN+rVV10": 6.24, "optB88-vdW": 5.72, "RPBE": 8.44}, {"member": "Ru(10-11)", "rev-vdW-DF2": 4.32, "r²SCAN+rVV10": 4.74, "optB88-vdW": 4.33, "RPBE": 7.29}], "agreement": {"margin": 0.05, "all methods but RPBE": {"on_each_member's_sign": {"agree": 3, "disagree": 0}, "on_each_pair's_order": {"agree": 3, "disagree": 0}}, "all methods": {"on_each_member's_sign": {"agree": 3, "disagree": 0}, "on_each_pair's_order": {"agree": 3, "disagree": 0}}, "r²SCAN+rVV10 against rev-vdW-DF2": {"on_each_member's_sign": {"agree": 3, "disagree": 0}, "on_each_pair's_order": {"agree": 3, "disagree": 0}, "mean_difference": 0.45, "mean_absolute_difference_as_percent_of_the_mean_size": 10.5, "mean_absolute_difference_in_changes_between_members_as_percent_of_their_mean_size": 2.3}, "optB88-vdW against rev-vdW-DF2": {"on_each_member's_sign": {"agree": 3, "disagree": 0}, "on_each_pair's_order": {"agree": 3, "disagree": 0}, "mean_difference": -0.06, "mean_absolute_difference_as_percent_of_the_mean_size": 1.6, "mean_absolute_difference_in_changes_between_members_as_percent_of_their_mean_size": 3.9}, "RPBE against rev-vdW-DF2": {"on_each_member's_sign": {"agree": 3, "disagree": 0}, "on_each_pair's_order": {"agree": 3, "disagree": 0}, "mean_difference": 2.83, "mean_absolute_difference_as_percent_of_the_mean_size": 66.0, "mean_absolute_difference_in_changes_between_members_as_percent_of_their_mean_size": 10.8}}}]}